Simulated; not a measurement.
{"formula": "MnS2", "space_group": "C2/m", "property": "magnetic ordering temperature, exchange couplings and magnons", "method": {"name": "r²SCAN+rVV10 fit to collinear orders' energies, with a classical Monte Carlo", "program": "The DFT code and UppASD 6.0.2", "known_error": "On insulators in our tests, it came within a quarter of the measured ordering temperature for 8 of 17, and was mostly too high."}, "notes": ["These values belong to the calculated collinear order, which may well not be the real one, and another order would have others.", "The couplings are from the energies of collinear orders, with the relaxed crystal held. 28 runs were made, in cells of up to 36 atoms. The k-meshes have 100 to 300 points.", "The model leaves out anisotropy, which can hold a collinear order against a small gain.", "The Curie–Weiss temperature is much rougher than an ordering temperature, and can have the wrong sign where couplings compete.", "A coupling's neighbours are the number of such pairs that an atom of its first site has, on average.", "With the same couplings, quantum spins S would have mean-field and Curie–Weiss temperatures (S + 1)/S times as large as these classical ones.", "For Cr, Mn, Fe and Ni, r²SCAN's couplings are about 1.2 to 2.2 times too strong (judging by Alaei et al., arXiv:2504.15764). Classical spins order too low, which partly hides that in the temperature.", "The remaining notes are on the crystal's structure and ground state.", "Without a U, the gap in r²SCAN+rVV10 of a compound with moments on an open d shell can be several times too narrow.", "r²SCAN+rVV10 can choose the wrong magnetic order, or give one to a crystal that really has none."], "caution": "Some of these results are doubtful; see the notes after them.", "values": {"neel_temperature_K": null, "mean_field_temperature_K": null, "curie_weiss_temperature_K": 53, "model_keeps_the_order": false, "magnon_bandwidth_meV": null, "mean_spins_with_what_they_induce_μB": {"Mn": 3.0}, "chief_couplings": [{"pair": "Mn–Mn", "distance_Å": 3.28, "neighbours": 2, "spins": "opposed", "J_meV": 2.5}, {"pair": "Mn–Mn", "distance_Å": 3.34, "neighbours": 2, "spins": "parallel", "J_meV": 8.4}, {"pair": "Mn–Mn", "distance_Å": 3.36, "neighbours": 2, "spins": "parallel", "J_meV": 10.8}, {"pair": "Mn–Mn", "distance_Å": 6.09, "neighbours": 4, "spins": "opposed", "J_meV": 0.15}, {"pair": "Mn–Mn", "distance_Å": 6.65, "neighbours": 4, "spins": "opposed", "J_meV": -4.5}, {"pair": "Mn–Mn", "distance_Å": 6.68, "neighbours": 2, "spins": "parallel", "J_meV": -4.5}, {"pair": "Mn–Mn", "distance_Å": 6.9, "neighbours": 1, "spins": "parallel", "J_meV": -0.7}, {"pair": "Mn–Mn", "distance_Å": 6.94, "neighbours": 2, "spins": "opposed", "J_meV": -0.49}, {"pair": "Mn–Mn", "distance_Å": 6.94, "neighbours": 2, "spins": "parallel", "J_meV": -0.45}, {"pair": "Mn–Mn", "distance_Å": 6.97, "neighbours": 1, "spins": "opposed", "J_meV": -0.49}]}, "measured": ["Measured on MnS2 (pyrite, Pa-3): Curie-Weiss temperature -600 K.", "Measured on MnS2 (Pa-3): Curie-Weiss temperature -592 K."], "structure": {"cell": {"a": 11.712, "b": 3.341, "c": 5.745, "beta": 99.41}, "sites": [["Mn", "4i", 0.2505, 0, 0.246], ["S", "4i", 0.1334, 0, 0.8766], ["S", "4i", 0.3624, 0, 0.6218]], "relaxed_in": "r²SCAN+rVV10", "starting_structure": "a calculated one from the Materials Project"}, "ground_state": {"method": "r²SCAN+rVV10", "program": "dft", "energy_above_hull_meV_per_atom": 0, "magnetic_order": "antiferromagnetic"}, "notes_on_the_results": {"notes": ["They are fitted to E = −Σ J e·e over pairs of unit vectors, so a positive J favours parallel spins. There are 15 couplings, out to 7.0 Å, which take in those of longer bonds. Of the couplings, 5 are too small to tell from none, and taken as none. The fit misses the energies by 0.30 meV per spin, where those energies span 45 meV per spin.", "All of one atom's couplings add up to: Mn +41.6 meV. In such a sum each counts as positive where it favours this order. In the model, parallel spins lie 14 meV per spin above this order, with the structure held.", "Cooled in UppASD, the model ends in another collinear order, 0.78 meV per spin below this order. That gain is 3.6% of the cooled state's energy. In that state the Mn–Mn pairs at 6.94 Å that are opposed in this order have a mean cosine of +1.00, and the Mn–Mn pairs at 6.94 Å that are parallel in this order have a mean cosine of −1.00.", "In a classical Monte Carlo (UppASD) the cooled state orders at 84 K, against 167 K in mean field. Since that state isn't the collinear order that was calculated, neither of its temperatures is given as a value. In one direction its order has next to no stiffness, since its layers or chains are hardly coupled or since couplings cancel, and a lone layer or chain of such spins never quite orders. So the Monte Carlo's figure is only an estimate: the temperature at which the order spreads across the finite sample that was simulated, or across one of its layers. Whether and where the real crystal orders would depend on its anisotropy and on quantum fluctuations, which are left out.", "The remaining notes are on the crystal's structure and ground state.", "The crystal's structure is within 0.1 Å of space group R-3m.", "The crystal's relaxation began in space group R-3m with 3 atoms in the primitive cell, and didn't keep that symmetry."]}, "run_times": {"this_property": ["r²SCAN+rVV10 single point, 11 runs (spin-polarised): from 32 s (12 atoms, 300 k-points) to 3.8 min (24 atoms, 140 k-points) on 4 vCPUs (Intel Xeon), summing to 17 min.", "r²SCAN+rVV10 single point, 17 runs (spin-polarised): from 59 s (24 atoms, 160 k-points) to 4.5 min (36 atoms, 100 k-points) on 16 vCPUs (Intel Xeon), summing to 42 min.", "UppASD, classical Heisenberg Monte Carlo temperature scan with the model's ground state (4 spins and 44 couplings per cell, supercells of some thousands of spins): 44 s on 16 vCPUs (AMD EPYC).", "Together these used 12 vCPU-hours."]}}